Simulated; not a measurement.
{"formula": "YPuO5", "space_group": "C2/c", "property": "altermagnetism and spin splitting", "method": {"name": "r²SCAN+U (U = 1 eV on Pu)", "program": "dft", "known_error": "Its classing of a given order agreed with a second analysis for all 137 antiferromagnets in our tests, so it is as sure as the calculated order and structure."}, "notes": ["The values leave out spin–orbit coupling.", "The remaining notes are on the crystal's structure and ground state.", "The moments on plutonium are the spins alone, without the orbital moment, which opposes the spin and is usually as large or larger. The real moments on plutonium, and their order, may be quite different, or they may vanish.", "With spin–orbit coupling a gap in r²SCAN+U is usually too narrow, so it needn't be nearer the real one than the gap without.", "r²SCAN+U can choose the wrong magnetic order, or give one to a crystal that really has none."], "values": {"is_altermagnet": false, "largest_spin_moment_within_a_sphere_μB": 1.1, "best_other_order_less_best_altermagnet_meV_per_magnetic_atom": -2.0}, "structure": {"cell": {"a": 9.149, "b": 6.444, "c": 8.05, "beta": 116.21}, "sites": [["Y", "4e", 0, 0.4566, 0.25], ["Pu", "4a", 0, 0, 0], ["O", "4e", 0, 0.1096, 0.25], ["O", "8f", 0.0081, 0.3019, 0.9633], ["O", "8f", 0.2267, 0.013, 0.617]], "relaxed_in": "r²SCAN+U (U = 1 eV on Pu)", "starting_structure": "a calculated one from the Alexandria database"}, "ground_state": {"method": "r²SCAN+U", "program": "dft", "energy_above_hull_meV_per_atom": 153, "magnetic_order": "antiferromagnetic"}, "notes_on_the_results": {"notes": ["In the calculated order, spins are opposed in all of the Pu–Pu pairs at 4.02 Å and in half at 5.59 Å. The real crystal's pattern can be another.", "It isn't an altermagnet, since a translation takes one spin's atoms to the other's, which makes the two spins' bands the same at every k-point. Of the orders that were searched, the best altermagnet lies 2 meV per Pu higher. That compares the best order of each sort on the structure and k-points of the search's rougher runs, and so leaves out what each gains by relaxing."]}}